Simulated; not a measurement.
{"material": "amorphous SiO₂/largely crystalline HfO₂ with an oxide layer of 50% Ba and 50% Y", "family": "dipole layers between amorphous silica and largely crystalline hafnia", "design": {"dopant": "Y", "codopant": "Ba", "share": 50}, "added_cations_1e14_per_cm2": {"Ba": 3.63, "Y": 3.63}, "method": "Learned potentials made this structure. NEP89 quenched the two films, and PET-MAD relaxed them, and then, with every mass set to 25 u, melted the middle of the stack at 5000 K, held it at 3200 K for 4.5 ps, cooled it to 1400 K in 9 ps and then to 100 K, and relaxed it. r²SCAN at 500 eV (PAW, Γ point, dipole correction) then relaxed it for up to 12 steps, towards 0.12 eV/Å. Atoms tagged 0 stayed where the potentials put them, and those tagged 2 moved as one body. The undoped stacks' and crystalline oxides' values were calculated beforehand in the DFT code, with the same PAW files. A threshold shift is the vacuum step of a blank, which is the same stack with a layer of HfO₂, less this stack's.", "check_against_measurements": "This method missed its check: for six elements, differences between mean shifts were 0.32 V off, where 0.25 was allowed and predicting no change gives 0.44. That supports a large change's direction, and not its size. The other quantities are unchecked. No measured shift was compared for Ba. Measured with Y alone, in other stacks: −0.14 V for 0.1 nm of its oxide, and −0.22 V for 0.7 nm (Zheng et al., IEEE Transactions on Electron Devices, 2022).", "limits": "There is no silicon channel, gate metal or fixed charge, and the layer was put at the interface by hand. The potentials have no explicit long-range electrostatics. PET-MAD's energies favour large dipoles more than r²SCAN's do, so it probably exaggerates differences between layers. The slab's free faces can set its gap. The melt's height is fixed by an assumed volume for each oxide, which the added thickness mostly repeats.", "note": "This is one small glass. Its step scatters from glass to glass by 0.6 to 1.2 V, depending on the layer, so only the mean of many is a prediction. A state's shares are as the DFT code divides it among the atoms, and another division would give other shares.", "zero_of_the_shifts": "The blank only adds HfO₂ to HfO₂, which should shift nothing, yet its vacuum step lies 0.26 ± 0.05 V from that of the stack with no layer, for an unknown cause. So the zero of these shifts is unsure by about that much, and those from the blank were mostly more negative than the measured ones.", "threshold_shift_of_all_cells_V": {"mean": -1.091, "standard_error": 0.063, "cells": 128, "mean_from_the_stack_with_no_layer": -0.827}, "r2SCAN": {"vacuum_step_hafnia_less_silica_eV": 0.759, "slab_gap_eV": 2.855, "highest_filled_state_shares": {"O": 0.95, "Si": 0.0, "Hf": 0.05, "Y": 0.0, "Ba": 0.0}, "lowest_empty_state_shares": {"O": 0.71, "Si": 0.26, "Hf": 0.0, "Y": 0.0, "Ba": 0.03}, "threshold_shift_V": -2.252, "largest_force_left_eV_per_angstrom": 0.057, "dopants": {"Ba": {"effective_coordination_number": 5.64, "oxygen_bond_angstrom": 2.709, "share_of_its_oxygens_on_Si": 0.77, "share_of_its_oxygens_on_Hf": 0.27}, "Y": {"effective_coordination_number": 5.13, "oxygen_bond_angstrom": 2.275, "share_of_its_oxygens_on_Si": 0.42, "share_of_its_oxygens_on_Hf": 0.58}}, "Si_O_Si_bridges": 42, "oxygens_on_one_Si": 12, "O_O_bonds": 0}, "HSE06_on_that_structure": {"vacuum_step_hafnia_less_silica_eV": 0.711, "slab_gap_eV": 3.791}, "structure_from_the_learned_potentials": {"cell_angstrom": [10.5, 10.5, 29.0], "elements": "O Si Si O O Si Si O O Si O O Si O O O O O Si O O O O O O O O O Si O O Si O O O Si Si O O O Si O O O Si O O Si O O Si Si Si O Si O O O O Si O O Si Si Si O Si Si O O O O Hf Hf O Hf Hf O O O Hf Hf O O O O O O O O O O Hf O O O Hf Hf Hf O O O O O O Hf O Hf O O O O O O O O O Hf Hf Hf O O O Hf O O O Hf O O Hf Hf Hf O O Hf O O Hf O O Hf O Hf Y O O O Y O Y Ba O Y O O Ba Ba O O O Ba", "tags": "100010111110100100110000101010101110111100001000010111000110101000100110121112112212122212122221121221112221121211222221211111121211212222111122111111111111111111", "positions_angstrom": [[10.39, 0.239, 9.621], [2.773, 7.508, 5.92], [5.548, 6.995, 6.724], [3.584, 1.217, 7.665], [2.564, 0.564, 9.901], [3.217, 6.475, 8.43], [9.824, 5.683, 10.456], [1.909, 7.419, 17.553], [2.226, 8.227, 12.068], [6.603, 9.046, 13.769], [7.537, 2.617, 9.055], [2.497, 7.604, 7.519], [2.033, 8.202, 16.114], [8.548, 8.969, 5.762], [0.393, 4.509, 6.498], [7.548, 3.543, 12.853], [6.854, 7.806, 7.236], [10.115, 5.268, 8.861], [3.964, 1.04, 9.242], [6.644, 9.767, 12.122], [9.142, 8.653, 8.332], [6.147, 5.694, 5.962], [2.276, 0.732, 5.532], [8.913, 0.657, 7.299], [1.059, 2.368, 11.027], [10.33, 0.14, 5.155], [0.849, 0.241, 12.067], [8.212, 4.478, 7.206], [1.108, 0.825, 10.519], [4.796, 1.503, 5.382], [8.675, 6.769, 10.707], [2.027, 4.667, 6.452], [3.117, 6.809, 9.99], [2.488, 9.761, 16.322], [5.003, 10.494, 10.023], [0.05, 9.358, 8.752], [6.026, 3.27, 9.234], [5.922, 10.011, 14.854], [5.774, 7.683, 13.411], [0.746, 6.276, 11.06], [6.69, 4.342, 6.663], [7.545, 0.778, 5.038], [4.416, 7.71, 5.768], [2.776, 3.269, 6.042], [6.342, 0.385, 10.95], [5.593, 3.934, 7.805], [2.401, 5.958, 5.484], [9.656, 5.201, 7.314], [9.346, 6.672, 6.703], [6.066, 1.83, 11.697], [8.824, 0.057, 5.767], [0.843, 1.859, 12.611], [9.144, 3.787, 12.863], [0.943, 8.408, 9.702], [1.202, 10.078, 5.86], [2.55, 5.073, 7.94], [4.798, 6.534, 8.084], [9.566, 4.394, 11.419], [4.667, 2.454, 9.586], [6.364, 1.635, 5.796], [6.22, 4.222, 10.548], [6.475, 1.238, 7.378], [6.137, 3.482, 12.083], [3.366, 1.736, 6.149], [7.773, 1.135, 8.361], [0.888, 9.844, 7.45], [1.818, 7.474, 10.759], [8.456, 7.984, 7.028], [6.737, 3.186, 5.55], [1.95, 2.026, 13.699], [7.504, 0.248, 9.743], [1.851, 8.677, 5.266], [4.599, 3.063, 19.896], [4.518, 2.19, 23.536], [6.172, 2.028, 20.589], [7.821, 2.852, 19.918], [1.049, 8.757, 19.804], [2.767, 1.042, 23.96], [0.536, 8.255, 15.376], [9.3, 2.086, 16.519], [2.765, 10.107, 22.432], [6.27, 10.106, 22.431], [3.151, 7.528, 15.147], [4.518, 3.443, 21.954], [4.771, 7.065, 18.681], [6.27, 8.733, 23.901], [9.768, 8.732, 23.912], [8.029, 8.695, 21.949], [3.461, 4.53, 15.498], [2.766, 6.294, 23.961], [6.334, 9.381, 20.181], [4.518, 0.718, 22.145], [9.765, 4.852, 22.437], [8.017, 5.971, 22.141], [6.269, 1.041, 23.959], [1.006, 4.865, 18.385], [8.182, 8.743, 19.657], [4.517, 7.44, 23.532], [4.684, 3.32, 16.506], [1.01, 8.694, 21.949], [8.02, 3.445, 21.952], [9.756, 9.85, 20.319], [7.806, 1.25, 18.649], [9.837, 2.129, 19.827], [1.017, 0.722, 22.143], [2.764, 4.854, 22.439], [4.516, 5.968, 22.146], [1.1, 3.24, 19.738], [6.178, 4.624, 20.203], [6.269, 3.482, 23.907], [2.861, 2.056, 19.649], [8.02, 0.721, 22.14], [2.644, 7.424, 20.076], [4.499, 10.112, 18.232], [1.016, 3.443, 21.956], [2.763, 8.734, 23.9], [6.267, 6.293, 23.959], [8.02, 2.188, 23.534], [6.267, 4.855, 22.436], [6.181, 5.603, 18.398], [4.519, 8.693, 21.949], [2.748, 4.604, 20.325], [2.756, 9.938, 20.235], [4.422, 8.784, 19.756], [10.038, 7.469, 19.361], [0.863, 10.076, 18.288], [1.059, 2.1, 17.961], [8.019, 7.44, 23.532], [7.653, 6.902, 18.883], [9.763, 3.48, 23.91], [9.765, 0.985, 18.119], [2.668, 0.639, 17.954], [1.014, 7.441, 23.533], [9.766, 4.59, 20.343], [9.764, 6.289, 23.961], [9.768, 10.102, 22.434], [9.767, 1.037, 23.962], [1.015, 5.969, 22.145], [2.812, 5.976, 18.741], [8.45, 9.457, 17.721], [4.274, 4.552, 18.244], [9.526, 5.664, 18.668], [2.767, 3.483, 23.912], [1.017, 2.188, 23.538], [4.631, 6.015, 14.573], [9.429, 4.57, 14.228], [6.334, 2.452, 15.777], [8.11, 8.623, 14.269], [6.317, 0.622, 17.159], [3.379, 1.796, 16.46], [9.084, 7.985, 16.19], [10.168, 8.369, 12.736], [9.856, 2.314, 13.033], [8.073, 3.842, 15.973], [5.134, 4.41, 12.9], [6.093, 5.225, 16.342], [1.124, 3.484, 15.706], [6.173, 7.005, 10.887], [5.364, 2.32, 18.181], [7.926, 4.229, 18.298], [9.244, 5.9, 16.684], [3.402, 10.263, 14.0]]}, "structure_after_r2SCAN": {"cell_angstrom": [10.5, 10.5, 29.0], "elements": "O Si Si O O Si Si O O Si O O Si O O O O O Si O O O O O O O O O Si O O Si O O O Si Si O O O Si O O O Si O O Si O O Si Si Si O Si O O O O Si O O Si Si Si O Si Si O O O O Hf Hf O Hf Hf O O O Hf Hf O O O O O O O O O O Hf O O O Hf Hf Hf O O O O O O Hf O Hf O O O O O O O O O Hf Hf Hf O O O Hf O O O Hf O O Hf Hf Hf O O Hf O O Hf O O Hf O Hf Y O O O Y O Y Ba O Y O O Ba Ba O O O Ba", "tags": "100010111110100100110000101010101110111100001000010111000110101000100110121112112212122212122221121221112221121211222221211111121211212222111122111111111111111111", "positions_angstrom": [[10.377, 0.217, 9.62], [2.773, 7.508, 5.92], [5.548, 6.995, 6.724], [3.584, 1.217, 7.665], [2.554, 0.618, 9.89], [3.217, 6.475, 8.43], [9.767, 5.744, 10.412], [1.573, 7.252, 16.832], [2.137, 8.367, 11.956], [6.502, 9.042, 13.669], [7.541, 2.616, 9.042], [2.497, 7.604, 7.519], [1.818, 8.241, 15.566], [8.548, 8.969, 5.762], [0.393, 4.509, 6.498], [7.379, 3.594, 12.864], [6.854, 7.806, 7.236], [10.115, 5.268, 8.861], [3.957, 1.058, 9.233], [6.628, 9.745, 12.02], [9.142, 8.653, 8.332], [6.147, 5.694, 5.962], [2.276, 0.732, 5.532], [8.913, 0.657, 7.299], [0.923, 2.479, 10.784], [10.33, 0.14, 5.155], [0.858, 0.441, 12.022], [8.212, 4.478, 7.206], [1.086, 0.906, 10.451], [4.796, 1.503, 5.382], [8.639, 6.865, 10.576], [2.027, 4.667, 6.452], [3.069, 6.785, 9.989], [2.142, 9.797, 15.958], [5.0, 10.494, 9.944], [0.05, 9.358, 8.752], [6.028, 3.268, 9.228], [5.683, 10.017, 14.634], [5.783, 7.64, 13.247], [0.683, 6.273, 11.074], [6.69, 4.342, 6.663], [7.545, 0.778, 5.038], [4.416, 7.71, 5.768], [2.776, 3.269, 6.042], [6.324, 0.374, 10.897], [5.593, 3.934, 7.805], [2.401, 5.958, 5.484], [9.656, 5.201, 7.314], [9.346, 6.672, 6.703], [6.04, 1.821, 11.621], [8.824, 0.057, 5.767], [0.74, 2.103, 12.415], [8.978, 3.854, 12.713], [0.909, 8.332, 9.615], [1.202, 10.078, 5.86], [2.55, 5.073, 7.94], [4.798, 6.534, 8.084], [9.337, 4.428, 11.25], [4.65, 2.474, 9.569], [6.364, 1.635, 5.796], [6.217, 4.231, 10.514], [6.475, 1.238, 7.378], [6.006, 3.469, 12.027], [3.366, 1.736, 6.149], [7.773, 1.135, 8.361], [0.888, 9.844, 7.45], [1.755, 7.47, 10.749], [8.456, 7.984, 7.028], [6.737, 3.186, 5.55], [1.857, 2.45, 13.428], [7.51, 0.238, 9.716], [1.851, 8.677, 5.266], [4.119, 3.148, 19.479], [4.009, 2.301, 23.1], [5.684, 2.122, 20.184], [7.318, 2.972, 19.507], [0.513, 8.913, 19.393], [2.258, 1.153, 23.524], [0.365, 8.317, 14.784], [8.838, 2.212, 16.122], [2.256, 10.219, 21.997], [5.761, 10.217, 21.995], [3.051, 7.755, 14.652], [4.009, 3.554, 21.518], [4.311, 7.162, 18.281], [5.761, 8.844, 23.465], [9.259, 8.843, 23.476], [7.52, 8.806, 21.514], [3.072, 4.706, 15.191], [2.257, 6.405, 23.526], [5.817, 9.495, 19.739], [4.009, 0.83, 21.71], [9.256, 4.964, 22.001], [7.508, 6.082, 21.706], [5.76, 1.152, 23.523], [0.52, 4.936, 17.972], [7.634, 8.861, 19.226], [4.008, 7.552, 23.097], [4.264, 3.377, 16.107], [0.501, 8.806, 21.514], [7.511, 3.556, 21.517], [9.242, 9.937, 19.882], [7.335, 1.386, 18.256], [9.354, 2.263, 19.415], [0.508, 0.833, 21.708], [2.255, 4.965, 22.004], [4.007, 6.079, 21.711], [0.627, 3.341, 19.338], [5.713, 4.702, 19.783], [5.76, 3.594, 23.472], [2.388, 2.158, 19.233], [7.511, 0.833, 21.705], [2.082, 7.564, 19.505], [4.036, 10.21, 17.822], [0.507, 3.555, 21.521], [2.254, 8.845, 23.465], [5.758, 6.404, 23.524], [7.511, 2.3, 23.099], [5.758, 4.966, 22.0], [5.722, 5.7, 18.012], [4.01, 8.804, 21.514], [2.258, 4.716, 19.892], [2.216, 10.064, 19.741], [3.912, 8.888, 19.31], [9.618, 7.676, 18.538], [0.318, 10.101, 17.744], [0.598, 2.152, 17.576], [7.51, 7.552, 23.096], [7.192, 6.966, 18.624], [9.254, 3.592, 23.475], [9.271, 1.112, 17.714], [2.179, 0.708, 17.541], [0.505, 7.553, 23.098], [9.285, 4.736, 19.931], [9.255, 6.4, 23.526], [9.259, 10.214, 21.999], [9.258, 1.149, 23.526], [0.506, 6.08, 21.71], [2.353, 6.047, 18.269], [7.897, 9.618, 17.332], [3.839, 4.638, 17.844], [9.036, 5.763, 18.248], [2.258, 3.594, 23.476], [0.508, 2.299, 23.103], [4.355, 6.091, 14.274], [9.288, 4.695, 14.009], [5.883, 2.507, 15.338], [8.01, 8.762, 14.194], [5.91, 0.665, 16.78], [2.937, 1.86, 16.059], [9.128, 8.171, 16.085], [9.917, 8.633, 12.479], [9.705, 2.389, 12.81], [7.628, 3.951, 15.56], [4.914, 4.363, 12.733], [5.692, 5.277, 15.969], [0.752, 3.725, 15.468], [6.134, 7.008, 10.831], [4.924, 2.41, 17.769], [7.466, 4.34, 17.869], [8.791, 6.054, 16.286], [3.214, 10.523, 13.792]]}, "run_times": ["melt and quench of 2 cells with the learned potential PET-MAD, 64 runs (162 atoms): 2,029 to 4,530 s each on 4 vCPUs (AMD EPYC, Intel Xeon).", "r²SCAN relaxation, 128 runs (162 atoms): 105 to 1,453 s each on 16 vCPUs (AMD EPYC, Intel Xeon).", "HSE06 single point, 4 runs (162 atoms): 361 to 460 s each on 16 vCPUs (AMD EPYC)."]}